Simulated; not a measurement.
{"formula": "Mg3AgZn2", "space_group": "Cmmm", "property": "orbital make-up of the electronic states", "method": {"name": "r²SCAN, with Löwdin's projections of the states", "program": "our DFT code", "known_error": "In our tests on 61 crystals, our DFT code and VASP agreed within 0.05 eV on a centre and 1 point on a share nine times in ten, but another choice of orbitals often changes a share by 10 to 60% of itself, and typically moves a centre by 0.1 eV, or by 0.3 for an early metal's d and 0.7 for a metal's p."}, "notes": ["Our DFT code projects the states on free atoms' orbitals, made orthogonal by Löwdin's method, and our own script averages over energy, so counts and shares are approximate.", "A shell's centre is the mean energy of the middle 80% of its filled states, over all its element's atoms, and its marks are the means around their 10% and 90% points. Its count includes its share of the bonds, so a formally empty shell has one too.", "In our tests against measurement (in arXiv:1505.05245 and arXiv:2007.11150), r²SCAN put the d states of Zn and Cd 1.6 to 3.2 eV too high.", "Energies are from the Fermi level, and states are counted down to −12 eV, or −17 for Zn 3d. A shell may have gaps between its marks, so its centre is a mean and needn't be a level. Weight in a distant band can pull a mark far out, and the centre too.", "Densities of states are of both spins, and are converged to about 5%, except beside narrow peaks and in dips. Those at the Fermi level are averaged over about 0.1 eV, so beside a steep edge they take in its tail."], "caution": "Some of these results are doubtful; see the notes after them.", "values": {"filled_shells": {"Ag 4d": {"electrons_per_atom": 9.9, "centre_eV": -5.59, "lower_mark_eV": -6.1, "upper_mark_eV": -4.9}, "Zn 3d": {"electrons_per_atom": 10.0, "centre_eV": -7.72, "lower_mark_eV": -7.9, "upper_mark_eV": -7.6}}, "states_at_the_fermi_level_per_eV_per_atom": 0.27, "mean_states_per_eV_per_atom_in_ranges_from_the_fermi_level": {"−1.5 to 0 eV": 0.28, "−0.3 to 0 eV": 0.26, "0 to 0.3 eV": 0.28, "0 to 1.5 eV": 0.29}, "shares_at_the_fermi_level_percent": {"Ag 4d": 1, "the rest": 98}, "states_at_the_fermi_level_per_eV_per_atom_of_its_element": {"Ag 4d": 0.024, "Zn 3d": 0.004}}, "structure": {"cell": {"a": 4.664, "b": 13.952, "c": 3.238}, "sites": [["Mg", "2a", 0, 0, 0], ["Mg", "4i", 0, 0.3322, 0], ["Ag", "2c", 0.5, 0, 0.5], ["Zn", "4j", 0, 0.1664, 0.5]], "relaxed_in": "r²SCAN", "starting_structure": "a calculated one from the Alexandria database"}, "ground_state": {"method": "r²SCAN", "program": "our DFT code", "energy_above_hull_meV_per_atom": 44, "magnetic_order": "none"}, "notes_on_the_results": {"notes": ["Within 1.5 eV of the Fermi level the density of states, per eV and atom and averaged over about 0.1 eV, is highest (0.35) at +1.15 eV. Within 1.5 eV of the Fermi level it is lowest (0.25) at +0.70 eV.", "The rest of the states lies in shells that aren't named, such as most elements' outer s, or in no orbital, as between the atoms. At the Fermi level it is so large that the named shells are a poor description. Most metals' empty p shells aren't projected on, so their neighbours' counts and shares take in part of that weight."]}, "run_times": {"this_property": ["Our DFT code, r²SCAN single point with density of states (6 atoms, 704 k-points, 4,500-point k-mesh for the density of states): 10 s on 16 vCPUs (AMD EPYC)."]}}